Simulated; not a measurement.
{"formula": "KCd4As3", "space_group": "R-3m", "property": "surface energy and work function", "of": {"face": "(0 0 0 1)", "termination": "half a plane of K, with As at 2.16 Å beneath it as cut"}, "method": {"name": "r²SCAN+rVV10 on a slab", "program": "dft", "known_error": "In our r²SCAN tests, work functions were 0.2 eV too low on average and up to 0.7 (37 faces of 16 crystals), and five elements' mean surface energies within 21% of measurement; compounds' are untested."}, "notes": ["The surface stress is rough: in our test on one face of a metal, it went from 0.8 to 1.9 N/m with the mesh and the thickness.", "The cut leaves half of one plane on each side, and a face that ends in a whole plane can have very different values.", "The cut breaks 17.3 K–As (3.37 Å) bonds per nm², for the two new faces together.", "The slab is bare and stoichiometric. A learned potential (PET-OMat) chose its cut and starting positions, from which r²SCAN+rVV10 relaxed it. A reconstruction may have been missed, and no other thickness was tried."], "caution": "The crystal's structure or ground state is in some doubt; see the notes after the results.", "values": {"surface_energy_J_per_m2": 0.51, "work_function_eV": 1.56, "tensile_surface_stress_averaged_over_directions_N_per_m": -0.1, "outer_atoms_move_out_from_slab_middle_A": {"K": -0.33}}, "structure": {"cell": {"a": 4.474, "c": 35.752}, "sites": [["K", "3a", 0, 0, 0], ["Cd", "6c", 0, 0, 0.1987], ["Cd", "6c", 0, 0, 0.4107], ["As", "3b", 0, 0, 0.5], ["As", "6c", 0, 0, 0.2728]], "relaxed_in": "r²SCAN+rVV10", "starting_structure": "a measured one from the Crystallography Open Database", "slab": {"atoms": 16, "thickness_A": 11.9, "surface_cell": {"a": 4.47, "b": 7.75, "gamma": 90.0}}}, "ground_state": {"method": "r²SCAN+rVV10", "program": "dft", "energy_above_hull_meV_per_atom": 0, "magnetic_order": "none"}, "notes_on_the_results": {"notes": ["The remaining notes are on the crystal's structure and ground state.", "Learned potentials relaxed some other structures of this formula and put them higher, and DFT didn't calculate them, so one may still be lower.", "The ground state's bands, in r²SCAN+rVV10, touch or overlap only slightly, and that functional can close a real gap."]}, "run_times": {"this_property": ["The learned potential PET-OMat, first guess at the structure, which DFT may not use (8 atoms): 8 s on 4 vCPUs (AMD EPYC).", "The learned potential PET-OMat, screening and relaxations of candidate slabs, 3 runs (at most 112 atoms): from 27 s (1 face) to 4.0 min (14 faces) on 16 vCPUs (Intel Xeon), summing to 5.6 min.", "r²SCAN+rVV10 relaxation in a fixed cell, 3 runs (cell with vacuum): from 21 s (16 atoms, 45 k-points, 4 steps) to 2.5 min (48 atoms, 15 k-points, 6 steps) on 16 vCPUs (Intel Xeon), summing to 3.9 min.", "r²SCAN+rVV10 single point, 6 runs: from 19 s (16 atoms, 91 k-points, cell with vacuum) to 2.4 min (48 atoms, 35 k-points, cell with vacuum) on 16 vCPUs, summing to 7.4 min.", "r²SCAN+rVV10 single point with band energies, 2 runs (cell with vacuum): 95 s (24 atoms, 65 k-points, bands at 21 k-points) and 4.0 min (48 atoms, 35 k-points, bands at 17 k-points) on 16 vCPUs (Intel Xeon).", "Together these used 6.0 vCPU-hours.", "These runs were for 3 cuts of its faces together."]}}